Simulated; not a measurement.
{"formula": "Sn4As3", "space_group": "R-3m", "property": "relaxed structure and ground state", "method": {"name": "vdW-DF2", "program": "VASP 6.6.1", "in_general": "The crystal is relaxed with density functional theory in VASP, a plane-wave PAW code, using vdW-DF2, a nonlocal van der Waals functional, with spin. DFT starts from a learned potential's guess (PET-MAD or PET-OMat) where that lies near the starting structure, and from the starting structure too where the guess goes far. A few collinear magnetic orders are tried wherever a moment survives, and the relaxation keeps the starting symmetry unless such an order lowers it. All this is at 0 K, for perfectly ordered crystals, without zero-point energy, spin–orbit coupling or a Hubbard U. VASP gives the energies, forces and stresses, and our own optimiser moves the atoms and the cell, with the stress corrected for the finite cutoff."}, "structure": {"cell": {"a": 4.32, "c": 39.584}, "sites": [["Sn", "6c", 0, 0, 0.1323], ["Sn", "6c", 0, 0, 0.2912], ["As", "3a", 0, 0, 0], ["As", "6c", 0, 0, 0.4303]], "relaxed_in": "vdW-DF2", "starting_structure": "a calculated one from the Materials Project", "before_relaxation": {"space_group": "R-3m", "cell": {"a": 4.113, "c": 36.492}, "sites": [["Sn", "6c", 0, 0, 0.1352], ["Sn", "6c", 0, 0, 0.2891], ["As", "3a", 0, 0, 0], ["As", "6c", 0, 0, 0.43]]}}, "values": {"volume_Å3_per_atom": 30.47, "density_g_per_cm3": 5.45, "formation_energy_eV_per_atom": -0.036, "band_gap_eV": 0.0, "magnetic_order": "none"}, "measured": ["Measured at an unlisted temperature: a = 4.083 Å and c = 36.002 Å (Philosophical Magazine, Serie 7 20, 913, 1935; COD 1010003). Cells that old were often given in kX units, and so may be 0.2% too short. The relaxed volume is 23.1% larger. Only the cell is compared, since that entry's coordinates are uncertain."], "notes_on_the_results": {"notes": ["Relaxed Sn₄As₃: space group R-3m, 7 atoms in the primitive cell, 30.47 Å³ per atom, 5.45 g/cm³", "Neighbours: Sn1 has 3 As at 2.86 Å [SnAs₃ trigonal pyramid]. Sn2 has 6 As (3 at 3.00 and 3 at 3.31 Å). As1 has 6 Sn at 3.00 Å. As2 has 6 Sn (3 at 2.86 and 3 at 3.31 Å). The shortest Sn–Sn distance is 3.69 Å.", "The strongest bonds, judged by their lengths, form layers, and the shortest contact between those is Sn–Sn at 3.69 Å.", "Formation energy: −0.036 eV per atom, from grey Sn (space group Fd-3m) and grey As (space group R-3m).", "Magnetism: no moments survive from a start with parallel spins.", "Band gap (vdW-DF2): none, so it is a metal. The density of states at the Fermi level, averaged over about 0.1 eV, is 0.34 per eV per atom."]}, "run_times": {"this_calculation": ["The learned potential PET-MAD, first guess at the structure, which DFT may not use (7 atoms): 8 s on 4 vCPUs (AMD EPYC).", "VASP, vdW-DF2 single point (7 atoms, 49 k-points, spin-polarised, light settings): 44 s on 16 vCPUs (AMD EPYC).", "The learned potential PET-OMat, finite-difference Hessian to precondition DFT's relaxation, 2 runs (7 atoms): 10 to 12 s each on 4 vCPUs (AMD EPYC).", "VASP, vdW-DF2 relaxation, 2 runs (7 atoms): 5.1 min (98 k-points, 6 steps) and 5.1 min (256 k-points, 4 steps) on 16 vCPUs (AMD EPYC).", "VASP, vdW-DF2 single point with band energies (7 atoms, 256 k-points, bands at 88 k-points): 2.1 min on 16 vCPUs (Intel Xeon).", "Together these used 3.5 vCPU-hours."]}}